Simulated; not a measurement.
{"material": "amorphous Si₈₁Al₁₀B₉ oxynitride with 75% N", "nominal_atomic_percent": {"Al": 4.19, "B": 3.77, "N": 43.56, "O": 14.52, "Si": 33.96}, "how_its_cells_were_made": "The learned potential PET-MAD-S 1.6 cooled 6 melts of about 99 atoms (starting temperature 4000 to 4400 K) at 110 to 120 K/ps, with its pressure corrected to DFT's, to 45% of their starting temperature, and then to 300 K in a few ps. VASP, in r²SCAN+rVV10 without spin, then relaxed each glass's atoms and volume at 0 K. Springs kept the hot anions from pairing. So fast a quench leaves more disorder than a real glass has, and the composition may really crystallise or unmix.", "cell": "Number 3 of 6. One cell's values scatter about the glass's.", "atoms_in_the_cell": {"Al": 4, "B": 3, "N": 43, "O": 14, "Si": 34}, "structure": {"method": "A learned potential's quench, last relaxed in r²SCAN+rVV10 by our DFT code.", "cubic_cell_side_angstrom": 10.332, "positions_angstrom": {"Al": [[6.08, 9.34, 5.43], [4.6, 1.81, 8.68], [7.97, 4.33, 7.07], [4.13, 0.39, 6.49]], "B": [[7.75, 9.7, 7.54], [3.13, 3.1, 6.63], [10.28, 7.43, 3.9]], "N": [[7.13, 8.09, 4.67], [9.9, 7.89, 5.28], [3.23, 4.47, 7.18], [7.31, 2.64, 6.52], [10.18, 6.01, 3.91], [5.58, 7.6, 8.99], [2.43, 1.39, 1.61], [9.85, 6.47, 7.63], [4.71, 7.0, 1.38], [1.92, 2.56, 6.08], [1.22, 3.61, 3.16], [1.49, 7.97, 0.18], [5.55, 0.75, 5.14], [9.75, 3.74, 7.56], [9.97, 1.15, 2.38], [0.38, 8.37, 2.87], [7.81, 10.1, 6.15], [7.17, 5.49, 8.41], [7.74, 8.25, 7.64], [7.28, 0.08, 0.71], [3.08, 8.14, 8.41], [3.33, 5.06, 4.56], [10.09, 1.39, 6.19], [6.69, 5.72, 0.73], [8.16, 5.61, 5.72], [2.13, 6.17, 2.09], [4.77, 0.06, 8.18], [3.91, 4.35, 2.24], [4.83, 0.32, 2.59], [8.55, 7.47, 10.01], [3.09, 2.74, 9.35], [1.54, 5.42, 9.01], [6.04, 5.84, 3.62], [0.75, 2.9, 0.57], [3.75, 5.65, 9.89], [8.4, 2.29, 0.41], [2.37, 10.08, 6.45], [9.35, 4.91, 9.97], [6.91, 8.32, 1.83], [5.4, 3.04, 4.24], [4.35, 2.29, 6.83], [1.64, 0.47, 3.94], [8.06, 0.56, 8.32]], "O": [[6.07, 2.18, 9.5], [9.03, 9.94, 3.97], [2.47, 7.13, 6.06], [1.46, 0.43, 9.68], [9.64, 3.52, 4.82], [7.23, 1.52, 2.95], [2.82, 8.95, 2.29], [4.5, 8.85, 6.06], [5.79, 6.52, 6.34], [0.92, 5.14, 5.98], [9.15, 4.02, 2.18], [9.67, 9.55, 0.59], [4.66, 9.46, 0.28], [10.3, 8.98, 8.47]], "Si": [[6.56, 6.93, 7.74], [1.39, 0.89, 5.7], [2.92, 4.39, 8.87], [2.54, 5.51, 5.99], [5.71, 1.45, 3.56], [10.27, 5.07, 8.51], [8.45, 1.31, 6.72], [0.63, 9.38, 9.89], [10.04, 4.39, 3.5], [9.8, 6.22, 5.8], [2.3, 6.94, 9.37], [9.2, 7.78, 8.41], [3.6, 5.74, 1.34], [1.01, 2.22, 2.18], [8.56, 8.89, 5.1], [2.97, 8.51, 6.72], [6.23, 6.71, 2.12], [8.34, 1.29, 1.78], [5.78, 2.37, 5.83], [0.22, 3.14, 6.16], [9.52, 3.56, 0.61], [3.0, 0.18, 2.65], [6.86, 6.45, 5.05], [5.35, 6.43, 10.18], [1.97, 1.87, 10.32], [4.53, 8.99, 9.04], [7.42, 1.34, 9.71], [8.19, 8.78, 0.69], [1.68, 7.82, 1.9], [2.42, 4.77, 3.12], [5.78, 9.68, 1.44], [4.82, 4.57, 3.71], [0.15, 10.1, 3.28], [7.94, 5.82, 9.93]]}}, "density": {"method": "The volume that VASP's r²SCAN+rVV10 gave after the learned potential's quench.", "known_error": "It was 4% from the measured density (root mean square) in 45 oxide glasses and dense films.", "g_per_cm3": 2.89}, "thermal_conductivity": {"method": "Calculated by the harmonic theory of Allen and Feldman, in r²SCAN+rVV10 without spin, by our plane-wave PAW DFT code. That relaxed the cell's atoms again at its volume, to 0.003 eV/Å, and found its force constants by perturbation theory, at 500 eV and Γ. They were interpolated to 4×4×4 wavevectors, with the long-ranged forces of the Born charges. A mode's diffusivity sums its couplings to the others by the heat flux, and we gave that sum's delta function a Gaussian's standard deviation of 1.9 meV, which is four spacings of the lower half of the modes. The modes have Bose–Einstein statistics, and the structure is frozen at every temperature. Anharmonicity, the long free paths of sound waves, any electrons' heat and a film's interfaces are left out.", "known_error": "It usually reads low, and it failed its check on films. For about 55 bulk oxide glasses at room temperature, it gave a median 0.8 of the measured value, and 0.65 to 1.1 for eight in ten. About a quarter of those were measured as diffusivities, which we multiplied by our own heat capacities. For 19 oxide and nitride films the median was 0.8 too, but that range was 0.5 to 1.6, and it predicted the changes between one laboratory's films no better than assuming none. In–Zn and In–Ga–Zn oxides read 0.45 to 0.75, and no oxide of Hf or Zr could be checked. Other temperatures are nearly unchecked, and the cold values can be much lower still, as Si₃N₄'s was at 100 K.", "cautions": ["Some of these results are doubtful; see the notes after them."], "at_300_k_w_per_m_k": 1.28, "along_x_y_and_z_at_300_k_w_per_m_k": [1.2, 1.41, 1.24], "by_temperature_w_per_m_k": {"100 K": 0.468, "150 K": 0.755, "200 K": 0.98, "250 K": 1.15, "300 K": 1.28, "400 K": 1.46, "500 K": 1.57, "600 K": 1.64}, "notes_on_the_results": {"cautions": ["In this cell, halving or doubling the Gaussian changes the value at 100 K by 17%."]}}, "dielectric_response": {"method": "Perturbation theory in r²SCAN+rVV10 by our DFT code, on a shifted 2×2×2 mesh, with the ions' part from the harmonic modes at Γ. One soft mode can dominate that part in a cell.", "known_error": "These weren't themselves checked against measurements. In 356 oxide cells both constants were a median 2% above those of a method in VASP, whose static constant erred by about 25% against measured oxides. That one was 1.6 to 1.8 times too high for five of nine films with much La or Zr, and only 0.4 to 0.6 of the four highest measured constants, those of Nb₂O₅, SrTa₂O₆, LaLuO₃ and a bismuth borate.", "electronic_dielectric_constant": 3.65, "static_dielectric_constant": 7.44, "mean_born_charges_e": {"Al": 2.67, "B": 2.01, "N": -2.33, "O": -1.97, "Si": 3.26}}, "run_times": ["r²SCAN+rVV10 relaxation, perturbation theory with a field and Allen–Feldman sums in our DFT code (98 atoms): 323 s on 16 vCPUs (AMD EPYC)."]}